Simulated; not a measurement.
{"formula": "V3MnIr6", "space_group": "P2_1/m", "property": "Mössbauer parameters", "of": {"nucleus": "193Ir"}, "method": {"name": "r²SCAN", "program": "dft", "known_error": "These runs use the DFT code's usual PAW data, as the ground state did."}, "notes": ["The hyperfine field rests on the calculated magnetic order, leaves out its orbital and dipolar parts, which can be as large, and isn't given as a value. It has hardly been tested at this nucleus, and may be several times off.", "Spin–orbit coupling is left out, which can move the gradients at and beside Ir. In our tests it moved some heavy elements' by next to nothing, and Bi's in Bi₂Se₃ by over half.", "The gradients are those of the magnetic state, whose order, uneven filling of the orbitals or slight distortion can give a site a gradient or an asymmetry that the structure's symmetry forbids.", "Where the asymmetry is near 1, the signs and Vzz's axis say little.", "The remaining notes are on the crystal's structure and ground state.", "r²SCAN can give a metal moments that are too large, or that the real one lacks, and can choose the wrong order."], "structure": {"cell": {"a": 7.211, "b": 4.314, "c": 9.443, "beta": 110.48}, "sites": [["V", "2e", 0.0928, 0.25, 0.2271], ["V", "2e", 0.3008, 0.25, 0.0274], ["V", "2e", 0.6823, 0.25, 0.6318], ["Mn", "2e", 0.8953, 0.25, 0.4325], ["Ir", "2e", 0.0889, 0.25, 0.728], ["Ir", "2e", 0.2926, 0.25, 0.5264], ["Ir", "2e", 0.4966, 0.25, 0.8323], ["Ir", "2e", 0.4956, 0.25, 0.3282], ["Ir", "2e", 0.7014, 0.25, 0.1325], ["Ir", "2e", 0.8902, 0.25, 0.929]], "relaxed_in": "r²SCAN", "starting_structure": "a calculated one from the Alexandria database"}, "values": {"sites": {"Ir1": {"isomer_shift_mm_per_s": 0.88, "quadrupole_splitting_mm_per_s": -1.04, "Vzz_1e21_V_per_m2": -5.91, "asymmetry": 0.95, "Vzz_axis": "along b", "contact_hyperfine_field_T": null}, "Ir2": {"isomer_shift_mm_per_s": 0.87, "quadrupole_splitting_mm_per_s": 0.98, "Vzz_1e21_V_per_m2": 6.35, "asymmetry": 0.09, "Vzz_axis": "at 15° to its shortest bond (to V)", "contact_hyperfine_field_T": null}, "Ir3": {"isomer_shift_mm_per_s": 0.83, "quadrupole_splitting_mm_per_s": -1.6, "Vzz_1e21_V_per_m2": -10.2, "asymmetry": 0.26, "Vzz_axis": "along b", "contact_hyperfine_field_T": null}, "Ir4": {"isomer_shift_mm_per_s": 1.01, "quadrupole_splitting_mm_per_s": -1.2, "Vzz_1e21_V_per_m2": -6.82, "asymmetry": 0.97, "Vzz_axis": "along b", "contact_hyperfine_field_T": null}, "Ir5": {"isomer_shift_mm_per_s": 0.91, "quadrupole_splitting_mm_per_s": 1.55, "Vzz_1e21_V_per_m2": 8.71, "asymmetry": 1.0, "contact_hyperfine_field_T": null}, "Ir6": {"isomer_shift_mm_per_s": 1.03, "quadrupole_splitting_mm_per_s": -1.13, "Vzz_1e21_V_per_m2": -6.77, "asymmetry": 0.72, "Vzz_axis": "along b", "contact_hyperfine_field_T": null}}, "mean_isomer_shift_mm_per_s": 0.92}, "ground_state": {"method": "r²SCAN", "program": "dft", "energy_above_hull_meV_per_atom": 46, "magnetic_order": "antiferromagnetic"}, "notes_on_the_results": {"notes": ["The parameters are for atoms at rest. Velocities are for the γ ray of 73 keV. The splitting has the sign of eQVzz, for the ground level's tabulated quadrupole moment Q of +751 mb (Stone, IAEA, INDC(NDS)-0833, 2021). A site's number counts its element's sites in the structure's order.", "At Ir1 the calculation gives a contact hyperfine field of size 14.2 T.", "At Ir2 the calculation gives a contact hyperfine field of size 5.6 T.", "At Ir3 the calculation gives a contact hyperfine field of size 15.8 T.", "At Ir4 the calculation gives a contact hyperfine field of size 7.2 T.", "At Ir5 the asymmetry is so near 1 that the quadrupole splitting and Vzz have no sign.", "At Ir5 the calculation gives a contact hyperfine field of size 12.5 T.", "At Ir6 the calculation gives a contact hyperfine field of size 9.8 T.", "By Löwdin's projections in the DFT code, Ir3's d orbitals hold 7.87 electrons, and dxy + dx²−y² − (dxz + dyz)/2 − dz² is 0.00, with z along the axis of Vzz; Ir4's d orbitals hold 7.92 electrons, and dxy + dx²−y² − (dxz + dyz)/2 − dz² is +0.06, with z along the axis of Vzz; Ir5's d orbitals hold 7.91 electrons, and dxy + dx²−y² − (dxz + dyz)/2 − dz² is 0.00, with z along the axis of Vzz. These counts move charge from anions to cations, so they compare only between sites with like neighbours, and to about 0.03 electron. A positive imbalance makes Vzz more positive, but uneven p orbitals, which aren't counted, often outweigh it.", "The isomer shift is against Ir metal, from the density at the nucleus by a straight line that is fitted to the measured shifts of 7 sites. So few sites make the known error itself unsure, and five of them are complex ions, which we calculated in salts of our own choice."]}, "run_times": {"this_property": ["r²SCAN single point with electric field gradients (40 atoms, 180 k-points, spin-polarised): 8.7 min on 16 vCPUs (Intel Xeon).", "r²SCAN single point with electric field gradients on a coarser k-mesh as a check (40 atoms, 120 k-points, spin-polarised): 5.5 min on 16 vCPUs (Intel Xeon).", "r²SCAN single point (40 atoms, 168 k-points, spin-polarised): 2.7 min on 16 vCPUs (AMD EPYC).", "Together these used 4.5 vCPU-hours."]}}